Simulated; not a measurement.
{"formula": "Y4RuSe2", "space_group": "Cmcm", "property": "relaxed structure and formation energy", "method": {"name": "r²SCAN+rVV10", "program": "dft"}, "notes": ["A learned potential took the relaxation's first steps, and DFT finished it. No distortion of lower symmetry was looked for, except any that an order of spins or orbitals brings, so the crystal may be unstable against one.", "The hull is built from a list of measured and predicted phases of these elements, in the same method. Most of those were relaxed by a learned potential and then loosely by DFT, which in a few left the potential's cell as it was.", "In our tests the cohesive energies of 22 transition metals missed by 0.4 eV per atom on average, and a compound carries its elements' errors in proportion.", "The states at the Fermi level are averaged over about 0.1 eV.", "A label such as Y1 counts that element's sites, in the structure's order.", "The formation energy is relative to hcp Y (ferromagnetic in r²SCAN+rVV10, unlike the real metal; the moments lower that metal by about 40 meV per Y atom), hcp Ru and trigonal Se.", "Our list of phases has no other structure of this formula, so none was compared."], "structure": {"cell": {"a": 3.847, "b": 13.059, "c": 14.05}, "sites": [["Y", "4a", 0, 0, 0], ["Y", "4c", 0, 0.4512, 0.25], ["Y", "8f", 0, 0.2949, 0.6318], ["Ru", "4c", 0, 0.1007, 0.25], ["Se", "8f", 0, 0.3584, 0.0638]], "relaxed_in": "r²SCAN+rVV10", "before_relaxation": {"source": "a calculated one from the Alexandria database", "space_group": "Cmcm", "cell": {"a": 3.865, "b": 13.192, "c": 14.108}, "sites": [["Y", "4a", 0, 0, 0], ["Y", "4c", 0, 0.4528, 0.25], ["Y", "8f", 0, 0.2959, 0.6302], ["Ru", "4c", 0, 0.1033, 0.25], ["Se", "8f", 0, 0.3585, 0.0655]]}}, "values": {"formation_energy_eV_per_atom": -1.24, "energy_above_hull_meV_per_atom": 75, "cohesive_energy_eV_per_atom": 5.45, "band_gap_eV": 0.0, "states_at_fermi_level_per_eV_per_atom": 0.61, "unenhanced_sommerfeld_coefficient_mJ_per_K2_per_mol_of_atoms": 1.43, "density_g_per_cm3": 5.78, "volume_Å3_per_atom": 25.21, "magnetic_order": "none", "dimensions_of_bonding": 3, "is_polar": false, "nearest_neighbours_Å": {"Y–Ru": 2.74, "Y–Se": 2.82}, "neighbours": {"Y1": "4 Se at 2.82 Å [YSe₄ square, angles 86 to 94°]", "Y2": "2 Ru at 2.74 Å and 2 Se at 2.88 Å", "Y3": "3 Se (1 at 2.87 and 2 at 2.94 Å), 2 Ru at 2.88 Å and 1 Y at 3.32 Å", "Ru": "6 Y (2 at 2.74 and 4 at 2.88 Å) [trigonal prism]", "Se": "6 Y at 2.82 to 2.94 Å [SeY₆ octahedron, angles 82 to 97°]"}, "shortest_distances_of_other_pairs_Å": {"Ru–Ru": 3.85}, "lowest_mixture_of_other_formulas": [{"formula": "Y6RuSe5", "space_group": "C2/m", "share_of_atoms": 0.686, "formation_energy_eV_per_atom": -1.784, "structure_is_from": "Alexandria"}, {"formula": "Y5Ru2", "space_group": "C2/c", "share_of_atoms": 0.2, "formation_energy_eV_per_atom": -0.303, "structure_is_from": "the Materials Project"}, {"formula": "Y3Ru", "space_group": "Pnma", "share_of_atoms": 0.114, "formation_energy_eV_per_atom": -0.276, "structure_is_from": "the Materials Project"}], "energy_above_that_mixture_meV_per_atom": 75}, "notes_on_the_results": {"notes": ["Through its 4 Se, Y1 shares edges with 4 Y, and corners with 12 Y (Y–Se–Y 83 to 178°). Through its 2 Se, Y2 shares corners with 10 Y (Y–Se–Y 90 to 172°). Through its 3 Se, Y3 shares edges with 3 Y, and corners with 9 Y (Y–Se–Y 82 to 178°). That count leaves out Ru.", "No lower state came from starting with parallel spins."], "on_the_method": {"known_error": "On compounds with a large volume per atom in our tests, it missed measured formation enthalpies by 0.06 eV per atom and volumes by 1.7% on average. Its competing phases and elements may have used any of our builds. Put on one zero, their energies agreed within 0.13 meV per atom in nine of ten, but about one magnetic run in fifty ended in another state."}}, "run_times": {"relaxation_and_ground_state": ["The learned potential PET-MAD, first guess at the structure, which DFT may not use (14 atoms): 12 s on 4 vCPUs (Intel Xeon).", "r²SCAN+rVV10 single point, 2 runs (14 atoms): 16 s (96 k-points, light settings) and 30 s (24 k-points, spin-polarised) on 4 vCPUs (AMD EPYC).", "r²SCAN+rVV10 single point, 3 runs (14 atoms): from 10 s (324 k-points) to 18 s (96 k-points, spin-polarised, light settings) on 16 vCPUs (AMD EPYC), summing to 38 s.", "r²SCAN+rVV10 relaxation (14 atoms, 180 k-points, 6 steps): 14 s on 16 vCPUs (AMD EPYC).", "r²SCAN+rVV10 single point with band energies (14 atoms, 180 k-points, bands at 124 k-points): 19 s on 16 vCPUs (AMD EPYC).", "Together these used 23 vCPU-minutes."]}}